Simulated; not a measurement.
{"formula": "RbMgAlCl6", "space_group": "P-31c", "property": "Bader charges", "method": {"name": "r²SCAN+rVV10, with Bader's analysis of the density", "program": "our DFT code", "known_error": "In our tests on over 100 crystals, our DFT code's and VASP's mean charges of an element differed by 0.01 e in the median, and by about 0.3 e at most, in perchlorates, where our DFT code's match a calculation with all the electrons."}, "notes": ["A Bader charge is not an oxidation state: in a salt it's usually smaller, and in an alloy it also counts how the atoms share the space.", "Our own script averages the atoms' charges, and gives any maximum of the density on a bond between two like atoms of a non-metal or metalloid to those atoms.", "The remaining notes are on the crystal's structure and ground state.", "The gap of a halide in r²SCAN+rVV10 is typically 25 to 35% too narrow, by our tests."], "structure": {"cell": {"a": 6.262, "c": 14.526}, "sites": [["Rb", "2b", 0, 0, 0], ["Mg", "2c", "1/3", "2/3", 0.25], ["Al", "2d", "2/3", "1/3", 0.25], ["Cl", "12i", 0.0187, 0.3758, 0.6567]], "relaxed_in": "r²SCAN+rVV10", "starting_structure": "a calculated one from the Alexandria database"}, "values": {"mean_charges_e": {"Rb": 0.89, "Mg": 1.74, "Al": 2.48, "Cl": -0.85}, "mean_basin_volumes_Å3": {"Rb": 28.3, "Mg": 5.4, "Al": 4.2, "Cl": 31.4}}, "ground_state": {"method": "r²SCAN+rVV10", "program": "our DFT code", "energy_above_hull_meV_per_atom": 53, "magnetic_order": "none"}, "notes_on_the_results": {"notes": ["The basins leave out 8% of the cell, where the density is under 0.001 electrons per bohr³."]}, "run_times": {"this_property": ["Our DFT code, r²SCAN+rVV10 single point with Bader charges (18 atoms, 108 k-points): 13 s on 16 vCPUs (Intel Xeon)."]}}